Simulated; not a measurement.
{"formula": "BaMgSn3", "space_group": "I-4m2", "property": "plasma frequency and Fermi velocity", "method": {"name": "r²SCAN", "program": "The DFT code and BoltzTraP2 26.3.1", "known_error": "In our tests on 28 metals, its plasma frequencies missed the measured ones by 13% in the median and were mostly too high, most of all in the magnets Fe and FeSn, at 1.7 and 2.6 times the measured."}, "notes": ["BoltzTraP2 interpolated the bands from 398 irreducible k-points. The sums over the Fermi surface are at 300 K, without spin–orbit coupling. The plasma frequency is Drude's, unscreened. All electrons are taken to have one mean free path λ, which isn't calculated. Correlations that make electrons heavier are left out.", "The remaining notes are on the crystal's structure and ground state.", "r²SCAN puts grey tin, the reference for Sn, about 0.1 eV per atom too far below white tin, the metal (against the real difference in Mehl et al., arXiv:2010.07168). So a metal's formation energy can be about 0.1 eV too high for each Sn atom, as our fit to measured intermetallics also finds, with a wide scatter. That changes its energy above the hull only where elemental Sn is a competing phase."], "structure": {"cell": {"a": 4.909, "c": 13.046}, "sites": [["Ba", "2a", 0, 0, 0], ["Mg", "2c", 0, 0.5, 0.25], ["Sn", "2d", 0, 0.5, 0.75], ["Sn", "4e", 0, 0, 0.3827]], "relaxed_in": "r²SCAN", "starting_structure": "a calculated one from the Alexandria database"}, "values": {"plasma_frequency_eV": 3.07, "rms_fermi_velocity_1e5_m_per_s": 6.69, "resistivity_times_mean_free_path_1e-16_ohm_m2": 36.3, "lowest_plasma_frequency_eV": 3.04, "highest_plasma_frequency_eV": 3.09, "resistivity_times_mean_free_path_along_best_axis_1e-16_ohm_m2": 35.3, "resistivity_times_mean_free_path_along_worst_axis_1e-16_ohm_m2": 38.5}, "ground_state": {"method": "r²SCAN", "program": "dft", "energy_above_hull_meV_per_atom": 62, "magnetic_order": "none"}, "notes_on_the_results": {"notes": ["The plasma frequency is 3.09 eV in the ab plane and 3.04 along c, with a root mean square of 3.07. On their own k-mesh, these sums have 0.25 states per eV and atom at the Fermi level.", "The resistivity times λ is 35.3 × 10⁻¹⁶ Ω m² in the ab plane and 38.5 along c, with a harmonic mean of 36.3.", "The remaining notes are on the crystal's structure and ground state.", "The crystal's relaxation began in space group C2 with 5 atoms in the primitive cell, and ended within 0.03 Å of the higher symmetry of space group I-4m2."]}, "run_times": {"this_property": ["r²SCAN single point with band energies (5 atoms, 288 k-points, bands at 150 k-points): 31 s on 4 vCPUs (AMD EPYC).", "r²SCAN single point with band energies, 2 runs (5 atoms, 288 k-points): 16 s (bands at 398 k-points) and 16 s (bands at 320 k-points) on 16 vCPUs (AMD EPYC).", "BoltzTraP2, band interpolation and Boltzmann transport, 2 runs (5 atoms, 4 bands): 8 s (150 irreducible k-points) and 9 s (398 irreducible k-points) on 4 vCPUs (AMD EPYC).", "Together these used 12 vCPU-minutes."]}}